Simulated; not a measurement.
{"formula": "LaNiCuGa2", "space_group": "P4/nmm", "property": "relaxed structure and formation energy", "method": {"name": "r²SCAN", "program": "dft", "known_error": "On alloys and other crystals with few anions or none in our tests, it missed measured formation enthalpies by 0.05 eV per atom and volumes by 1.5% on average. Its competing phases and elements may have used any of our builds. Put on one zero, their energies agreed within 0.13 meV per atom in nine of ten, but about one magnetic run in fifty ended in another state."}, "notes": ["A learned potential took the relaxation's first steps, and DFT finished it. No distortion of lower symmetry was looked for, except any that an order of spins or orbitals brings, so the crystal may be unstable against one.", "The hull is built from a list of measured and predicted phases of these elements, in the same method. Most of those were relaxed by a learned potential and then loosely by DFT, which in a few left the potential's cell as it was.", "In our tests the cohesive energies of 22 transition metals missed by 0.4 eV per atom on average, and a compound carries its elements' errors in proportion.", "The states at the Fermi level are averaged over about 0.1 eV.", "A label such as Ga1 counts that element's sites, in the structure's order.", "The formation energy is relative to double hcp La, ferromagnetic fcc Ni, fcc Cu and α-Ga.", "Our list of phases has no other structure of this formula, so none was compared."], "structure": {"origin_choice": 2, "cell": {"a": 4.282, "c": 9.727}, "sites": [["La", "2c", 0.25, 0.25, 0.2506], ["Ni", "2c", 0.25, 0.25, 0.6244], ["Cu", "2a", 0.75, 0.25, 0], ["Ga", "2b", 0.75, 0.25, 0.5], ["Ga", "2c", 0.25, 0.25, 0.8703]], "relaxed_in": "r²SCAN", "before_relaxation": {"source": "a calculated one from the Open Quantum Materials Database", "space_group": "P4/nmm", "origin_choice": 2, "cell": {"a": 4.291, "c": 9.869}, "sites": [["La", "2c", 0.25, 0.25, 0.2515], ["Ni", "2c", 0.25, 0.25, 0.6256], ["Cu", "2a", 0.75, 0.25, 0], ["Ga", "2b", 0.75, 0.25, 0.5], ["Ga", "2c", 0.25, 0.25, 0.8698]]}}, "values": {"formation_energy_eV_per_atom": -0.523, "energy_above_hull_meV_per_atom": 17, "cohesive_energy_eV_per_atom": 4.15, "band_gap_eV": 0.0, "states_at_fermi_level_per_eV_per_atom": 0.71, "unenhanced_sommerfeld_coefficient_mJ_per_K2_per_mol_of_atoms": 1.68, "density_g_per_cm3": 7.46, "volume_Å3_per_atom": 17.84, "magnetic_order": "none", "dimensions_of_bonding": 3, "is_polar": false, "nearest_neighbours_Å": {"Ni–Ga": 2.39, "Cu–Ga": 2.49, "La–Ga": 3.24}, "neighbours": {"La": "8 Ga (4 at 3.24 and 4 at 3.25 Å), 4 Cu at 3.24 Å and 4 Ni at 3.26 Å", "Ni": "5 Ga (1 at 2.39 and 4 at 2.46 Å) and 4 La at 3.26 Å", "Cu": "4 Ga at 2.49 Å, 4 Cu at 3.03 Å and 4 La at 3.24 Å [distorted cuboctahedron]", "Ga1": "4 Ni at 2.46 Å, 4 Ga at 3.03 Å and 4 La at 3.24 Å", "Ga2": "1 Ni at 2.39 Å, 4 Cu at 2.49 Å and 4 La at 3.25 Å"}, "shortest_distances_of_other_pairs_Å": {"Ni–Ni": 3.88}, "lowest_mixture_of_other_formulas": [{"formula": "LaNiGa2", "space_group": "Cmmm", "share_of_atoms": 0.467, "formation_energy_eV_per_atom": -0.672, "structure_is_from": "the Materials Project"}, {"formula": "LaNiCu12", "space_group": "Fm-3c", "share_of_atoms": 0.233, "formation_energy_eV_per_atom": -0.094, "structure_is_by_analogy": true}, {"formula": "LaNi2Ga3", "space_group": "Cmcm", "share_of_atoms": 0.2, "formation_energy_eV_per_atom": -0.612, "structure_is_by_analogy": true}, {"formula": "LaGa2", "space_group": "P6/mmm", "share_of_atoms": 0.1, "formation_energy_eV_per_atom": -0.819, "structure_is_from": "the Materials Project"}], "energy_above_that_mixture_meV_per_atom": 17}, "notes_on_the_results": {"notes": ["No lower state came from starting with parallel or opposed spins."]}, "run_times": {"relaxation_and_ground_state": ["The learned potential PET-OMat, first guess at the structure, which DFT may not use (10 atoms): 9 s on 4 vCPUs (Intel Xeon).", "r²SCAN single point, 12 runs (10 atoms): from 9 s (196 k-points, light settings) to 24 s (192 k-points, spin-polarised, light settings) on 4 vCPUs (AMD EPYC), summing to 3.0 min.", "r²SCAN single point, 6 runs (20 atoms, spin-polarised, light settings): from 12 s (98 k-points) to 25 s (96 k-points) on 16 vCPUs (AMD EPYC), summing to 1.7 min.", "r²SCAN relaxation (10 atoms, 216 k-points, 5 steps): 21 s on 4 vCPUs (AMD EPYC).", "r²SCAN single point with band energies (10 atoms, 256 k-points, bands at 126 k-points): 11 s on 16 vCPUs (AMD EPYC).", "Together these used 44 vCPU-minutes."]}}